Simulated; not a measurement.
{"formula": "Ce3UO8", "space_group": "R-3m", "property": "magnetic ground state among collinear orders", "method": {"name": "r²SCAN+U (U = 1 eV on Ce and 1 eV on uranium)", "program": "dft", "known_error": "On oxides and halides of Ce and uranium we have tested it on only two measured magnets, which are too few to give its error."}, "notes": ["The moments are spins alone, and a site's is that within a sphere whose radius is about 0.4 of its atom's shortest bond.", "A label such as Ce1 counts that element's sites, in the structure's order.", "The values with spin–orbit coupling rest on a further run, with no atom moved and the spins started along c. All the others leave it out. A small change in an actinide's spin doesn't show that the coupling matters little.", "The polarisation is averaged over about 0.1 eV.", "The moments on uranium are the spins alone, without the orbital moment, which opposes the spin and is usually as large or larger. The real moments on uranium, and their order, may be quite different, or they may vanish."], "caution": "Some of these results are doubtful; see the notes after them.", "structure": {"cell": {"a": 3.891, "c": 37.265}, "sites": [["Ce", "3a", 0, 0, 0], ["Ce", "6c", 0, 0, 0.2502], ["U", "3b", 0, 0, 0.5], ["O", "6c", 0, 0, 0.0635], ["O", "6c", 0, 0, 0.1833], ["O", "6c", 0, 0, 0.3128], ["O", "6c", 0, 0, 0.4429]], "relaxed_in": "r²SCAN+U (U = 1 eV on Ce and 1 eV on uranium)", "starting_structure": "a calculated one from the Alexandria database"}, "values": {"magnetic_order": "ferromagnetic", "kind_of_order_is_decided_in_this_method": false, "net_moment_μB_per_formula_unit": 2.0, "magnetisation_T": 0.14, "site_moments_μB": {"Ce1": 0.04, "Ce2": 0.49, "U": 0.88, "O4": -0.05}, "spin_polarisation_at_fermi_level_percent": 100, "whole_band_gap_of_the_insulating_spin_eV": 2.56, "with_spin_orbit": {"sizes_of_spin_moments_μB": {"Ce": {"from": 0.04, "to": 0.47}, "U": 0.8}, "net_spin_moment_μB_per_formula_unit": 1.88}, "without_it_on_the_same_k_points": {"sizes_of_spin_moments_μB": {"Ce": {"from": 0.04, "to": 0.49}, "U": 0.88}, "net_spin_moment_μB_per_formula_unit": 2.0}, "list_of_orders": [{"order": "parallel spins", "energy_meV_per_magnetic_atom": 0}, {"order": "spins opposed in none of the U–U pairs at 3.88 Å, all of the Ce2–Ce2 pairs at 6.59 Å and none of the Ce2–U pairs at 3.82 Å", "energy_meV_per_magnetic_atom": 0.2}, {"order": "spins opposed in none of the U–U pairs at 3.88 Å, all of the Ce2–Ce2 pairs at 6.59 Å and half of the Ce2–U pairs at 3.82 Å", "energy_meV_per_magnetic_atom": 0.8}, {"order": "spins opposed in all of the U–U pairs at 3.88 Å, 2/3 of the Ce2–Ce2 pairs at 6.59 Å and all of the Ce2–U pairs at 3.82 Å", "energy_meV_per_magnetic_atom": 2.2}]}, "ground_state": {"method": "r²SCAN+U", "program": "dft", "energy_above_hull_meV_per_atom": 3}, "notes_on_the_results": {"notes": ["By their coarse meshes of k-points, the list's energies can be several meV off.", "The magnetic order is undecided, since the lowest states are too close to rank with confidence. One of them has opposed spins and no net moment, and the values are for another.", "This is the lowest state found from 14 collinear starts. The list's distances and energies, per magnetic atom, are from rougher runs with fewer k-points, on the structure relaxed from parallel spins. With the two compared states relaxed and with the full k-points, the best other state lies 0.2 meV per magnetic atom higher. The list leaves out further states, from +0.9 up. The atoms that count as magnetic here are 2/3 of the Ce and all of the U.", "An order of the f orbitals strains the crystal by up to 0.7%, which is averaged out in the structure that is given. Before that averaging, U has 8 O (2 at 2.13, 2 at 2.31 and 4 at 2.34 Å).", "The electrons with a U may settle in several states, and this is the lowest that a search found in this cell. The orbitals with a U have less symmetry than the starting structure, and the atoms were free to follow. The moment on Ce is the spin alone, without the orbital moment, which opposes the spin and is usually larger. A run that starts from free atoms' orbitals, with high parallel spins, ends instead in another metallic state. That lies 31 meV per atom above the lowest state that a search of the orbitals finds, with both on a starting guess that a learned potential had relaxed and DFT hadn't.", "It is a half-metal, with its gap in the minority spin.", "The crystal comes out as a metal with its U, which suits insulators: a U favours moments, and an order of charges or orbitals that would open a gap can be missed."]}}